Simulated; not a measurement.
{"formula": "Ba3In2P4", "space_group": "C2/c", "property": "pair of antisites", "of": {"defect": "Ba and In on each other's sites", "charge": 0}, "method": {"name": "r²SCAN+rVV10 supercell, relaxed in a fixed cell", "program": "dft", "known_error": "It wasn't checked against measurement; in our tests larger cells changed it by up to 0.52 eV, and may change it by more where the two atoms aren't neighbours or leave their sites."}, "notes": ["Two nearby atoms of unlike elements, from among Ba and In, were exchanged in a supercell of 72 atoms that repeats every 13.0 Å, and all atoms were relaxed in the fixed cell.", "Only the neutral defect was calculated, though in a crystal with a gap a charged one may cost less.", "An element's sites are numbered in the order in which the structure lists them.", "The remaining notes are on the crystal's structure and ground state.", "The gap in r²SCAN+rVV10 is typically 20 to 30% too narrow, by our tests."], "caution": "The crystal's structure or ground state is in some doubt; see the notes after the results.", "structure": {"cell": {"a": 14.012, "b": 10.871, "c": 7.07, "beta": 90.14}, "sites": [["Ba", "4e", 0, 0.0989, 0.25], ["Ba", "8f", 0.1225, 0.3705, 0.5438], ["In", "8f", 0.2037, 0.1224, 0.9158], ["P", "8f", 0.1162, 0.3253, 0.027], ["P", "8f", 0.1581, 0.0854, 0.568]], "relaxed_in": "r²SCAN+rVV10", "starting_structure": "a calculated one from the Materials Project"}, "values": {"energy_to_exchange_two_nearby_atoms_eV": 3.03}, "ground_state": {"method": "r²SCAN+rVV10", "program": "dft", "energy_above_hull_meV_per_atom": 0, "magnetic_order": "none"}, "notes_on_the_results": {"notes": ["The cheapest pair is Ba1–In (3.72 Å), whose exchange takes 3.03 eV.", "The mean distance to the atoms that were nearest to each site goes from 3.25 to 3.10 Å with In on Ba1's site (6 P, which end at 2.65 to 4.16 Å) and from 2.60 to 3.07 Å with Ba on In's site (4 P). Those atoms are each site's nearest before the swap, and needn't be so afterwards. The distances that shorten by 0.4 Å or more, to under 3.6 Å, are 3 In–P from 3.22 to 2.66 Å, 1 In–P from 3.35 to 2.82 Å and 1 In–In from 3.91 to 3.44 Å. In all, 1 In, 1 Ba and 1 P move by 0.8 to 1.7 Å.", "The crystal's gap in r²SCAN+rVV10 is 1.48 eV, and the swap leaves 2.0 empty states in it, about 1.0 eV above the valence band.", "A learned potential (PET-OMat) gave DFT its first guesses, and found no other low minimum by pushing the atoms around this pair, leaving aside any in which it goes back. Also relaxed: Ba1–In (3.91 Å), 0.49 eV higher; Ba2–In (3.68 Å), 0.58 eV higher; Ba2–In (4.07 Å), 0.66 eV higher; Ba2–In (3.93 Å), 0.69 eV higher.", "The remaining notes are on the crystal's structure and ground state.", "Learned potentials relaxed some other structures of this formula and put them higher, and DFT didn't calculate them, so one may still be lower."]}, "run_times": {"this_property": ["The learned potential PET-OMat, relaxations of a supercell with an antisite pair (72 atoms, 5 defect positions): 55 s on 16 vCPUs (Intel Xeon).", "r²SCAN+rVV10 relaxation in a fixed cell, 6 runs (72 atoms, 3 k-points): from 34 s (5 steps) to 44 s (8 steps) on 16 vCPUs (AMD EPYC), summing to 3.9 min.", "r²SCAN+rVV10 single point, 11 runs (72 atoms): from 27 s to 43 s (both of those: 3 k-points, spin-polarised) on 16 vCPUs (AMD EPYC), summing to 6.5 min.", "r²SCAN+rVV10 single point, 2 runs (18 atoms): 12 s (12 k-points) and 18 s (32 k-points) on 4 vCPUs (AMD EPYC).", "Together these used 3.1 vCPU-hours.", "Its runs, timed or not, include those on the perfect crystal."]}}